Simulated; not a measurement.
{"formula": "Cs2CuHgF6", "space_group": "I4/mmm", "property": "magnetic ground state among collinear orders", "method": {"name": "r²SCAN+U (U = 3 eV on Cu)", "program": "dft", "known_error": "It can choose the wrong order, or give one to a crystal that really has none, and on three antiferromagnets of divalent Cu in our tests, r²SCAN with a U made the strongest coupling 1.3 to 1.9 times the measured one. Its competing phases and elements may have used any of our builds. Put on one zero, their energies agreed within 0.13 meV per atom in nine of ten, but about one magnetic run in fifty ended in another state."}, "notes": ["The moments are spins alone, and a site's is that within a sphere whose radius is about 0.4 of its atom's shortest bond.", "A label such as F2 counts that element's sites, in the structure's order.", "The values with spin–orbit coupling rest on a further run, with no atom moved and the spins started along c. All the others leave it out.", "In our tests on five chlorides and bromides, the gap in r²SCAN with a U was up to 1.5 eV too narrow. We have tested no fluoride, whose gap may be several eV too narrow.", "With a U, an order of the d orbitals can distort a crystal far more than it really does."], "caution": "Some of these results are doubtful; see the notes after them.", "structure": {"cell": {"a": 6.237, "c": 9.063}, "sites": [["Cs", "4d", 0, 0.5, 0.25], ["Cu", "2a", 0, 0, 0], ["Hg", "2b", 0, 0, 0.5], ["F", "4e", 0, 0, 0.2705], ["F", "8h", 0.217, 0.217, 0]], "relaxed_in": "r²SCAN+U (U = 3 eV on Cu)", "starting_structure": "a calculated one from the Open Quantum Materials Database"}, "values": {"magnetic_order": "ferromagnetic", "kind_of_order_is_decided_in_this_method": false, "net_moment_μB_per_formula_unit": 1.0, "magnetisation_T": 0.066, "site_moments_μB": {"Cu": 0.78, "F2": 0.05}, "with_spin_orbit": {"sizes_of_spin_moments_μB": {"Cu": 0.78}, "net_spin_moment_μB_per_formula_unit": 1.0}, "without_it_on_the_same_k_points": {"sizes_of_spin_moments_μB": {"Cu": 0.78}, "net_spin_moment_μB_per_formula_unit": 1.0}, "list_of_orders": [{"order": "spins opposed in all of the Cu–Cu pairs at 6.24 Å and half at 6.32 Å", "energy_meV_per_magnetic_atom": -0.3}, {"order": "parallel spins", "energy_meV_per_magnetic_atom": 0}, {"order": "spins opposed in half of the Cu–Cu pairs at 6.24 Å and half at 6.32 Å", "energy_meV_per_magnetic_atom": 0.1}, {"order": "spins opposed in none of the Cu–Cu pairs at 6.24 Å and all at 6.32 Å", "energy_meV_per_magnetic_atom": 0.9}]}, "ground_state": {"method": "r²SCAN+U", "program": "dft", "energy_above_hull_meV_per_atom": 0}, "notes_on_the_results": {"notes": ["By their coarse meshes of k-points, the list's energies can be several meV off.", "The crystal's relaxation began in space group Fm-3m with 10 atoms in the primitive cell, and didn't keep that symmetry.", "The magnetic order is undecided, since the lowest states are too close to rank with confidence. One of them has opposed spins and no net moment, and the values are for another.", "No state is clearly lower than this one, of those found from five collinear starts. The list's distances and energies, per Cu, are from rougher runs with fewer k-points, on the structure relaxed from parallel spins. With the full k-points, and relaxed only where that promised a gain, the best other state lies 0.3 meV per Cu lower. That is so slight that parallel spins are shown by convention. The gap depends on the order: in r²SCAN+U and on the same k-points, another state, with opposed spins and no net moment, has a gap that is 0.27 eV wider. In the rougher runs, an opposed order at +0.1 meV per Cu has a gap in r²SCAN+U that is 0.34 eV wider than parallel spins'. The list leaves out the state without moments, which lies at +899.", "The electrons with a U may settle in several states, and this is the lowest that a search found in this cell. The orbitals with a U have less symmetry than the starting structure, and the atoms were free to follow. A run that starts from free atoms' orbitals, with high parallel spins, ends instead in a metal. That lies 36 meV per atom above the lowest state that a search of the orbitals finds, with both on a starting guess that a learned potential had relaxed and DFT hadn't."]}}